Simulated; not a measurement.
{"material": "ZrNi₃ on ZnO(10-10)", "family": "contacts to zinc oxide and gallium oxide", "design": {"semiconductor": "ZnO", "face": "(10-10)", "contact": "ZrNi3"}, "name": "ZrNi₃ on ZnO(10-10)", "semiconductor": "ZnO", "semiconductor_face": "(10-10)", "contact": "ZrNi3", "contact_structure": "relaxed from COD 1523228", "contact_space_group": "P6_3/mmc", "spin": "none, so any magnetic order is left out", "terminating_element": null, "segregated_element": null, "method": "Periodic cells of alternating semiconductor and contact, each with two interfaces and its own orientation of the contact, which takes the strain. The learned potential PET-MAD chose each cell's endings and arrangement. Our DFT code then relaxed all but the semiconductor's middle in r²SCAN (PAW, 480 eV). A barrier joins r²SCAN's Fermi level to the bulk's HSE06 band edges through the electrostatic potential in that middle, with spin–orbit coupling in the valence edge. It and the interface energy are means of the cell's two interfaces. The interface energy is against the bulk semiconductor and the strained contact, whose strain energy is the learned potential's, at the chemical potentials given, which are in the middle of any range that is left free, and against the pure element for any added atoms. That with no reservoir has each cell at the potentials that favour it least, of those that the two crystals allow. A relaxation has settled once its forces are under 0.12 eV/Å and the next step promises under 0.03 eV, or once they are under 0.35 eV/Å and two steps have gained under 0.03 eV.", "check_against_measurements": {"summary": "This method failed its comparison with measurements on such contacts. Against published electron barriers of 28 contacts on ZnO and β-Ga₂O₃, it was 0.57 eV off (root mean square), and 0.28 eV too low on average. The difference between two contacts was 0.75 eV off, which is worse than the 0.25 eV of predicting none, as it makes barriers vary with the metal far more than measured ones do. Compounds and interface energies are unchecked. That comparison came before the search was made to favour stoichiometric faces, and a rerun of most of its cases was still worse than predicting none. The calculated gaps of ZnO and β-Ga₂O₃ are only 2.50 and 4.19 eV, against a measured 3.35 (as quoted in Allen's thesis, University of Canterbury, 2008) and 4.88 (as quoted by Mock et al., Physical Review B 96, 245205, 2017), so hole barriers are probably too low. So these values are this method's, and aren't known to be a real contact's.", "properties": {}}, "notes": ["every interface is clean and at 0 K; the search lets the outer 3 to 4 Å of each crystal mix, which for a reactive metal can take up most or all of the contact, as that may be only 11 Å thick", "the search is short and can miss the lowest arrangement, and the barriers have no image lowering or band bending", "the k-mesh is shifted to leave out the zone's centre, so states at a band's very edge aren't sampled; a negative barrier means that the Fermi level lies in the band, and its size is rough", "VASP supplied the band edges' small steps from the k-mesh to the true extrema, and the spin–orbit shift", "in choosing the cells, any more or less O than a stoichiometric face has was priced at whichever end of the semiconductor's range of chemical potentials favours it least"], "caution": "Some of these results are doubtful; see the notes after them.", "electron_barrier_eV": -0.22, "hole_barrier_eV": 2.72, "hse06_band_gap_eV": 2.5, "interface_energy_J_per_m2": -0.06, "interface_energy_with_no_reservoir_J_per_m2": 0.65, "values_are": "means over the cells", "cells_without_a_result": 0, "barrier_standard_error_eV": 0.19, "barrier_standard_error_is": "from the 0.27 eV by which such a contact's cells usually scatter", "chemical_potentials_against_the_elements_eV": {"Zn": -1.64, "O": -1.64, "Zr": -0.89, "Ni": -0.3}, "cells": [{"contact_face": "(10-11)", "contact_strains_percent": [3.7, -0.8], "area_angstrom2": 67.7, "formula": "Ni49O72Zn72Zr22", "electron_barrier_eV": -0.25, "hole_barrier_eV": 2.75, "interface_energy_J_per_m2": -0.08, "rough_electron_barriers_at_the_semiconductors_upper_and_lower_faces_from_the_field_in_its_middle_eV": [-0.35, -0.15], "k_mesh": [6, 2, 1], "largest_force_eV_per_angstrom": 0.056, "relaxation_settled": true, "thickest_mixed_layer_angstrom": 2.4, "contact_atoms": 71, "contact_atoms_over_3.6_angstrom_from_the_semiconductors": 38, "structure_from_the_learned_potential": {"lattice_angstrom": [[0.0, 5.226, 0.0], [-12.955, 0.0, 0.0], [-2.491, -2.505, 39.833]], "species": ["Ni", "Zr", "Zr", "Ni", "Ni", "Ni", "Ni", "Ni", "Ni", "Ni", "Ni", "Ni", "Zn", "Ni", "Ni", "Ni", "Zr", "Zr", "Zr", "Zr", "Zn", "Zn", "O", "O", "O", "Zn", "O", "Zr", "O", "O", "Zn", "O", "Zn", "Zn", "O", "Zn", "O", "O", "Zn", "O", "Zn", "O", "Zn", "Zn", "O", "O", "O", "Zn", "Zn", "Zn", "O", "Zn", "O", "O", "O", "O", "Zn", "Zn", "Zn", "Zn", "Zn", "O", "Zn", "O", "Zn", "O", "Zn", "O", "Zn", "O", "Zn", "O", "Zn", "O", "Zn", "O", "Zn", "O", "Zn", "O", "Zn", "O", "Zn", "O", "Zn", "O", "Zn", "O", "Zn", "O", "Zn", "O", "Zn", "O", "Zn", "O", "Zn", "O", "Zn", "O", "Zn", "O", "Zn", "O", "Zn", "O", "Zn", "O", "Zn", "O", "Zn", "O", "Zn", "O", "Zn", "O", "Zn", "O", "Zn", "O", "Zn", "O", "Zn", "O", "Zn", "Zn", "Zn", "Zn", "O", "O", "O", "O", "O", "Zn", "Zn", "Zn", "O", "Zn", "O", "O", "Zn", "O", "O", "Zn", "O", "Zn", "O", "Zn", "Zn", "Zn", "O", "Zn", "Zn", "O", "O", "O", "Zr", "O", "O", "O", "O", "Zn", "Zn", "Zr", "Zr", "Zr", "Zn", "Zn", "Zr", "Ni", "Ni", "Ni", "Ni", "Ni", "Ni", "Ni", "Ni", "Ni", "Ni", "Ni", "Ni", "Zr", "Zr", "Ni", "Ni", "Zr", "Zr", "Ni", "Ni", "Ni", "Ni", "Ni", "Ni", "Ni", "Ni", "Zr", "Zr", "Ni", "Ni", "Ni", "Ni", "Zr", "Zr", "Ni", "Ni", "Ni", "Ni", "Ni", "Ni", "Ni", "Ni", "Zr", "Zr", "Ni", "Ni"], "cartesian_positions_angstrom": [[-6.414, 2.938, -16.78], [-12.826, 2.919, -16.686], [-6.331, 0.323, -16.677], [-12.907, 0.313, -16.579], [-8.429, 4.19, -15.601], [-8.465, 1.628, -15.585], [-1.92, 4.332, -15.565], [-1.926, 1.52, -15.559], [-11.137, 1.694, -15.089], [-11.169, 4.164, -15.085], [-4.598, 1.576, -15.074], [-4.644, 4.204, -15.074], [-6.648, 2.819, -14.417], [-0.346, 2.972, -14.145], [-2.913, 2.941, -13.934], [-9.45, 2.957, -13.858], [-12.949, 0.339, -13.648], [-9.718, 0.285, -13.45], [-6.331, 0.171, -13.447], [-3.138, 0.294, -13.274], [-11.45, 2.798, -12.492], [-4.862, 2.805, -12.486], [-11.383, 0.46, -12.219], [-1.458, 0.445, -12.101], [-4.845, 0.421, -12.091], [-1.484, 2.713, -12.078], [-8.017, 0.568, -12.062], [-7.962, 2.632, -12.014], [-11.363, 3.163, -10.44], [-4.863, 3.131, -10.408], [-11.377, 5.142, -10.316], [-1.599, 3.169, -10.215], [-1.579, 5.144, -10.182], [-4.84, 5.093, -10.183], [-8.108, 3.257, -10.111], [-8.102, 5.23, -10.017], [-3.228, 0.555, -9.348], [-9.783, 0.599, -9.347], [-3.257, 2.533, -9.376], [-12.918, 0.572, -9.326], [-12.907, 2.544, -9.34], [-6.434, 0.589, -9.294], [-9.882, 2.575, -9.311], [-6.338, 2.559, -9.26], [-3.25, 3.195, -7.524], [-12.944, 3.205, -7.5], [-9.738, 3.217, -7.495], [-3.226, 5.175, -7.438], [-12.952, 5.183, -7.43], [-9.747, 5.194, -7.417], [-6.465, 3.214, -7.46], [-6.463, 5.188, -7.368], [-8.112, 0.612, -6.554], [-1.617, 0.607, -6.546], [-4.837, 0.609, -6.532], [-11.344, 0.616, -6.527], [-1.622, 2.588, -6.551], [-8.113, 2.594, -6.535], [-11.355, 2.59, -6.507], [-4.828, 2.585, -6.509], [-4.854, -0.002, -4.634], [-4.858, 3.247, -4.681], [-1.619, -0.003, -4.651], [-1.621, 3.24, -4.701], [-11.338, -0.0, -4.636], [-11.334, 3.249, -4.678], [-8.1, 0.001, -4.645], [-8.098, 3.246, -4.696], [-6.478, 2.62, -3.74], [-6.478, 0.64, -3.74], [-3.239, 2.62, -3.74], [-3.239, 0.64, -3.74], [0.0, 2.62, -3.74], [0.0, 0.64, -3.74], [-9.716, 2.62, -3.74], [-9.716, 0.64, -3.74], [-3.239, 0.008, -1.87], [-3.239, 3.253, -1.87], [0.0, 0.008, -1.87], [0.0, 3.253, -1.87], [-9.716, 0.008, -1.87], [-9.716, 3.253, -1.87], [-6.478, 0.008, -1.87], [-6.478, 3.253, -1.87], [-4.858, 2.62, -0.935], [-4.858, 0.64, -0.935], [-1.619, 2.62, -0.935], [-1.619, 0.64, -0.935], [-11.336, 2.62, -0.935], [-11.336, 0.64, -0.935], [-8.097, 2.62, -0.935], [-8.097, 0.64, -0.935], [-1.619, 0.008, 0.935], [-1.619, 3.253, 0.935], [-11.336, 0.008, 0.935], [-11.336, 3.253, 0.935], [-8.097, 0.008, 0.935], [-8.097, 3.253, 0.935], [-4.858, 0.008, 0.935], [-4.858, 3.253, 0.935], [-3.239, 2.62, 1.87], [-3.239, 0.64, 1.87], [0.0, 2.62, 1.87], [0.0, 0.64, 1.87], [-9.716, 2.62, 1.87], [-9.716, 0.64, 1.87], [-6.478, 2.62, 1.87], [-6.478, 0.64, 1.87], [0.0, 0.008, 3.74], [0.0, 3.253, 3.74], [-9.716, 0.008, 3.74], [-9.716, 3.253, 3.74], [-6.478, 0.008, 3.74], [-6.478, 3.253, 3.74], [-3.239, 0.008, 3.74], [-3.239, 3.253, 3.74], [-1.623, 2.618, 4.628], [-1.627, 0.646, 4.658], [-11.332, 2.616, 4.631], [-11.327, 0.642, 4.669], [-8.098, 2.61, 4.65], [-8.102, 0.626, 4.716], [-4.858, 2.61, 4.65], [-4.856, 0.626, 4.718], [-1.696, 5.197, 6.464], [-11.25, 5.196, 6.479], [-8.113, 5.199, 6.56], [-4.863, 5.205, 6.568], [-1.638, 3.228, 6.533], [-8.117, 3.215, 6.558], [-4.843, 3.22, 6.558], [-11.305, 3.225, 6.539], [-12.955, 0.631, 7.28], [-12.952, 2.594, 7.349], [-6.479, 2.572, 7.411], [-3.236, 2.563, 7.45], [-6.494, 0.594, 7.518], [-9.714, 2.555, 7.468], [-3.219, 0.581, 7.559], [-9.732, 0.571, 7.594], [-0.003, 5.104, 8.971], [-6.48, 3.197, 9.315], [-12.949, 3.165, 9.304], [-6.539, 5.177, 9.364], [-3.163, 3.163, 9.378], [-3.176, 5.145, 9.41], [-9.767, 3.151, 9.395], [-9.746, 5.136, 9.46], [-4.854, 2.551, 10.147], [-8.082, 2.51, 10.171], [-4.841, 0.569, 10.234], [-11.361, 2.435, 10.23], [-1.581, 2.451, 10.236], [-11.54, 0.462, 10.315], [-1.42, 0.476, 10.335], [-8.137, 0.553, 10.403], [-12.937, 4.92, 11.723], [-8.044, 3.171, 12.044], [-11.597, 3.269, 12.066], [-4.798, 3.139, 12.063], [-1.322, 3.274, 12.086], [-5.193, 0.257, 12.105], [-8.02, 0.338, 12.45], [-9.76, 3.131, 13.156], [-3.082, 3.131, 13.229], [-6.421, 3.014, 13.354], [-10.233, 0.503, 13.79], [-3.466, 0.489, 13.859], [-12.856, 2.798, 13.908], [-12.655, 0.291, 14.076], [-6.312, 0.439, 14.152], [-8.298, 1.7, 14.921], [-8.299, 4.409, 14.931], [-1.794, 4.362, 15.065], [-1.834, 1.678, 15.069], [-4.59, 4.352, 15.464], [-11.02, 4.22, 15.51], [-4.616, 1.749, 15.49], [-11.019, 1.84, 15.552], [-6.556, 0.434, 16.555], [-0.049, 3.022, 16.602], [-6.678, 3.047, 16.562], [-0.142, 0.414, 16.649], [-2.988, 0.42, 16.925], [-9.382, 3.039, 16.881], [-2.873, 3.038, 17.045], [-9.307, 0.42, 17.082], [-4.963, 4.441, 18.02], [-11.397, 1.814, 18.051], [-4.96, 1.64, 18.024], [-11.396, 4.243, 18.043], [-1.049, 4.235, 18.652], [-7.506, 1.636, 18.628], [-1.048, 1.824, 18.65], [-7.506, 4.444, 18.63], [-3.17, 0.419, 19.6], [-9.628, 3.036, 19.594], [-3.09, 3.032, 19.704], [-9.558, 0.425, 19.701], [-5.897, 0.424, 20.048], [-12.378, 3.03, 20.064], [-5.812, 3.037, 20.157], [-12.314, 0.416, 20.16], [-7.936, 4.434, 21.1], [-1.479, 1.826, 21.123], [-7.932, 1.645, 21.101], [-1.479, 4.236, 21.124], [-4.041, 4.235, 21.734], [-10.538, 1.649, 21.705], [-4.04, 1.827, 21.734], [-10.539, 4.425, 21.708], [-6.116, 0.414, 22.677], [-12.639, 3.028, 22.73], [-6.045, 3.023, 22.859], [-12.524, 0.419, 22.81]]}, "structure_relaxed_in_r2scan": {"lattice_angstrom": [[0.0, 5.226, 0.0], [-12.955, 0.0, 0.0], [-2.541, -2.501, 39.828]], "species": ["Ni", "Zr", "Zr", "Ni", "Ni", "Ni", "Ni", "Ni", "Ni", "Ni", "Ni", "Ni", "Zn", "Ni", "Ni", "Ni", "Zr", "Zr", "Zr", "Zr", "Zn", "Zn", "O", "O", "O", "Zn", "O", "Zr", "O", "O", "Zn", "O", "Zn", "Zn", "O", "Zn", "O", "O", "Zn", "O", "Zn", "O", "Zn", "Zn", "O", "O", "O", "Zn", "Zn", "Zn", "O", "Zn", "O", "O", "O", "O", "Zn", "Zn", "Zn", "Zn", "Zn", "O", "Zn", "O", "Zn", "O", "Zn", "O", "Zn", "O", "Zn", "O", "Zn", "O", "Zn", "O", "Zn", "O", "Zn", "O", "Zn", "O", "Zn", "O", "Zn", "O", "Zn", "O", "Zn", "O", "Zn", "O", "Zn", "O", "Zn", "O", "Zn", "O", "Zn", "O", "Zn", "O", "Zn", "O", "Zn", "O", "Zn", "O", "Zn", "O", "Zn", "O", "Zn", "O", "Zn", "O", "Zn", "O", "Zn", "O", "Zn", "O", "Zn", "O", "Zn", "Zn", "Zn", "Zn", "O", "O", "O", "O", "O", "Zn", "Zn", "Zn", "O", "Zn", "O", "O", "Zn", "O", "O", "Zn", "O", "Zn", "O", "Zn", "Zn", "Zn", "O", "Zn", "Zn", "O", "O", "O", "Zr", "O", "O", "O", "O", "Zn", "Zn", "Zr", "Zr", "Zr", "Zn", "Zn", "Zr", "Ni", "Ni", "Ni", "Ni", "Ni", "Ni", "Ni", "Ni", "Ni", "Ni", "Ni", "Ni", "Zr", "Zr", "Ni", "Ni", "Zr", "Zr", "Ni", "Ni", "Ni", "Ni", "Ni", "Ni", "Ni", "Ni", "Zr", "Zr", "Ni", "Ni", "Ni", "Ni", "Zr", "Zr", "Ni", "Ni", "Ni", "Ni", "Ni", "Ni", "Ni", "Ni", "Zr", "Zr", "Ni", "Ni"], "cartesian_positions_angstrom": [[-6.383, 2.936, -16.793], [-12.812, 2.922, -16.702], [-6.34, 0.322, -16.678], [-12.872, 0.317, -16.609], [-8.417, 4.183, -15.605], [-8.444, 1.65, -15.58], [-1.896, 4.35, -15.597], [-1.896, 1.515, -15.58], [-11.124, 1.713, -15.089], [-11.162, 4.175, -15.096], [-4.612, 1.576, -15.057], [-4.643, 4.209, -15.069], [-6.641, 2.838, -14.438], [-0.352, 2.996, -14.154], [-2.898, 2.946, -13.953], [-9.435, 2.979, -13.829], [-12.947, 0.357, -13.7], [-9.722, 0.297, -13.427], [-6.335, 0.197, -13.464], [-3.122, 0.285, -13.274], [-11.446, 2.84, -12.522], [-4.865, 2.82, -12.542], [-11.405, 0.443, -12.22], [-1.456, 0.484, -12.092], [-4.835, 0.402, -12.092], [-1.468, 2.726, -12.099], [-8.017, 0.567, -12.026], [-7.953, 2.628, -12.03], [-11.375, 3.167, -10.433], [-4.884, 3.128, -10.411], [-11.382, 5.143, -10.329], [-1.607, 3.171, -10.224], [-1.58, 5.143, -10.196], [-4.848, 5.086, -10.194], [-8.116, 3.251, -10.106], [-8.109, 5.221, -10.034], [-3.232, 0.556, -9.354], [-9.788, 0.606, -9.349], [-3.272, 2.536, -9.402], [-12.924, 0.576, -9.325], [-12.914, 2.55, -9.353], [-6.44, 0.59, -9.293], [-9.882, 2.583, -9.323], [-6.358, 2.561, -9.263], [-3.253, 3.196, -7.529], [-12.948, 3.207, -7.496], [-9.745, 3.221, -7.489], [-3.228, 5.176, -7.458], [-12.953, 5.184, -7.445], [-9.751, 5.199, -7.438], [-6.466, 3.217, -7.45], [-6.465, 5.191, -7.384], [-8.115, 0.614, -6.553], [-1.62, 0.608, -6.548], [-4.836, 0.609, -6.53], [-11.347, 0.618, -6.524], [-1.627, 2.59, -6.561], [-8.118, 2.596, -6.541], [-11.358, 2.592, -6.511], [-4.828, 2.586, -6.514], [-4.854, -0.002, -4.644], [-4.858, 3.247, -4.675], [-1.619, -0.003, -4.661], [-1.621, 3.24, -4.699], [-11.338, -0.0, -4.644], [-11.335, 3.249, -4.671], [-8.1, 0.001, -4.655], [-8.098, 3.246, -4.69], [-6.478, 2.62, -3.74], [-6.478, 0.64, -3.74], [-3.239, 2.62, -3.74], [-3.239, 0.64, -3.74], [0.0, 2.62, -3.74], [0.0, 0.64, -3.74], [-9.716, 2.62, -3.74], [-9.716, 0.64, -3.74], [-3.239, 0.008, -1.87], [-3.239, 3.253, -1.87], [0.0, 0.008, -1.87], [0.0, 3.253, -1.87], [-9.716, 0.008, -1.87], [-9.716, 3.253, -1.87], [-6.478, 0.008, -1.87], [-6.478, 3.253, -1.87], [-4.858, 2.62, -0.935], [-4.858, 0.64, -0.935], [-1.619, 2.62, -0.935], [-1.619, 0.64, -0.935], [-11.336, 2.62, -0.935], [-11.336, 0.64, -0.935], [-8.097, 2.62, -0.935], [-8.097, 0.64, -0.935], [-1.619, 0.008, 0.935], [-1.619, 3.253, 0.935], [-11.336, 0.008, 0.935], [-11.336, 3.253, 0.935], [-8.097, 0.008, 0.935], [-8.097, 3.253, 0.935], [-4.858, 0.008, 0.935], [-4.858, 3.253, 0.935], [-3.239, 2.62, 1.87], [-3.239, 0.64, 1.87], [0.0, 2.62, 1.87], [0.0, 0.64, 1.87], [-9.716, 2.62, 1.87], [-9.716, 0.64, 1.87], [-6.478, 2.62, 1.87], [-6.478, 0.64, 1.87], [0.0, 0.008, 3.74], [0.0, 3.253, 3.74], [-9.716, 0.008, 3.74], [-9.716, 3.253, 3.74], [-6.478, 0.008, 3.74], [-6.478, 3.253, 3.74], [-3.239, 0.008, 3.74], [-3.239, 3.253, 3.74], [-1.623, 2.616, 4.637], [-1.627, 0.644, 4.652], [-11.33, 2.615, 4.642], [-11.327, 0.64, 4.663], [-8.098, 2.61, 4.663], [-8.102, 0.626, 4.712], [-4.857, 2.611, 4.664], [-4.855, 0.626, 4.715], [-1.698, 5.198, 6.469], [-11.244, 5.198, 6.485], [-8.115, 5.201, 6.57], [-4.857, 5.206, 6.579], [-1.64, 3.228, 6.532], [-8.117, 3.217, 6.561], [-4.839, 3.22, 6.563], [-11.301, 3.226, 6.538], [-12.953, 0.627, 7.274], [-12.95, 2.589, 7.356], [-6.478, 2.57, 7.424], [-3.232, 2.561, 7.471], [-6.492, 0.593, 7.517], [-9.714, 2.556, 7.488], [-3.216, 0.579, 7.57], [-9.73, 0.571, 7.605], [-0.006, 5.101, 8.972], [-6.477, 3.192, 9.316], [-12.944, 3.156, 9.291], [-6.535, 5.171, 9.374], [-3.159, 3.158, 9.389], [-3.167, 5.14, 9.442], [-9.762, 3.149, 9.406], [-9.748, 5.134, 9.492], [-4.851, 2.537, 10.156], [-8.077, 2.5, 10.177], [-4.848, 0.564, 10.241], [-11.364, 2.427, 10.237], [-1.567, 2.44, 10.243], [-11.543, 0.463, 10.31], [-1.409, 0.477, 10.329], [-8.126, 0.546, 10.411], [-12.923, 4.921, 11.732], [-8.013, 3.135, 12.057], [-11.582, 3.284, 12.048], [-4.809, 3.174, 12.046], [-1.314, 3.273, 12.071], [-5.132, 0.231, 12.138], [-8.028, 0.362, 12.48], [-9.743, 3.144, 13.161], [-3.07, 3.16, 13.219], [-6.4, 2.989, 13.375], [-10.228, 0.513, 13.796], [-3.444, 0.515, 13.85], [-12.828, 2.794, 13.916], [-12.627, 0.278, 14.099], [-6.305, 0.434, 14.178], [-8.303, 1.719, 14.945], [-8.294, 4.393, 14.943], [-1.774, 4.385, 15.052], [-1.811, 1.68, 15.061], [-4.57, 4.381, 15.477], [-11.013, 4.226, 15.531], [-4.603, 1.732, 15.514], [-11.015, 1.842, 15.573], [-6.554, 0.439, 16.582], [-0.051, 3.039, 16.598], [-6.652, 3.054, 16.559], [-0.129, 0.433, 16.668], [-2.956, 0.427, 16.926], [-9.364, 3.044, 16.9], [-2.868, 3.045, 17.041], [-9.296, 0.426, 17.089], [-4.954, 4.442, 18.029], [-11.39, 1.822, 18.058], [-4.954, 1.648, 18.033], [-11.391, 4.255, 18.051], [-1.049, 4.245, 18.645], [-7.512, 1.65, 18.627], [-1.047, 1.835, 18.645], [-7.513, 4.436, 18.626], [-3.176, 0.426, 19.59], [-9.64, 3.042, 19.606], [-3.097, 3.038, 19.684], [-9.562, 0.43, 19.698], [-5.903, 0.428, 20.048], [-12.384, 3.038, 20.067], [-5.819, 3.041, 20.146], [-12.318, 0.423, 20.157], [-7.944, 4.428, 21.105], [-1.491, 1.83, 21.114], [-7.939, 1.654, 21.103], [-1.492, 4.244, 21.114], [-4.069, 4.25, 21.713], [-10.56, 1.652, 21.696], [-4.066, 1.822, 21.706], [-10.561, 4.431, 21.702], [-6.141, 0.419, 22.662], [-12.66, 3.037, 22.728], [-6.097, 3.03, 22.855], [-12.576, 0.424, 22.793]]}}, {"contact_face": "(10-10)", "contact_strains_percent": [1.2, -0.8], "area_angstrom2": 67.7, "formula": "Ni60O65Zn64Zr26", "electron_barrier_eV": -0.2, "hole_barrier_eV": 2.7, "interface_energy_J_per_m2": -0.03, "rough_electron_barriers_at_the_semiconductors_upper_and_lower_faces_from_the_field_in_its_middle_eV": [-0.42, 0.02], "k_mesh": [6, 2, 1], "largest_force_eV_per_angstrom": 0.062, "relaxation_settled": true, "thickest_mixed_layer_angstrom": 0.3, "contact_atoms": 86, "contact_atoms_over_3.6_angstrom_from_the_semiconductors": 60, "structure_from_the_learned_potential": {"lattice_angstrom": [[0.0, 5.226, 0.0], [-12.955, 0.0, 0.0], [-6.223, 2.488, 40.066]], "species": ["Ni", "Ni", "Ni", "Ni", "Ni", "Ni", "Ni", "Ni", "Ni", "Zr", "Zr", "Zr", "Ni", "Ni", "Ni", "Zr", "Zr", "Zr", "Zr", "Zn", "Zn", "O", "O", "O", "O", "Zn", "Zn", "O", "O", "Zn", "Zn", "O", "O", "Zn", "Zn", "Zn", "O", "O", "O", "Zn", "Zn", "O", "Zn", "O", "Zn", "O", "O", "Zn", "Zn", "O", "Zn", "O", "O", "O", "O", "Zn", "Zn", "Zn", "Zn", "Zn", "O", "Zn", "O", "Zn", "O", "Zn", "O", "Zn", "O", "Zn", "O", "Zn", "O", "Zn", "O", "Zn", "O", "Zn", "O", "Zn", "O", "Zn", "O", "Zn", "O", "Zn", "O", "Zn", "O", "Zn", "O", "Zn", "O", "Zn", "O", "Zn", "O", "Zn", "O", "Zn", "O", "Zn", "O", "Zn", "O", "Zn", "O", "Zn", "O", "Zn", "O", "Zn", "O", "Zn", "O", "Zn", "O", "Zn", "O", "Zn", "O", "Zn", "O", "Zn", "Zn", "Zn", "O", "O", "O", "O", "Zn", "O", "Zn", "Zn", "O", "Zn", "Zn", "O", "O", "Zn", "O", "O", "Zn", "O", "Zn", "Zn", "O", "Zr", "O", "Zr", "Zr", "Zr", "Ni", "Ni", "Ni", "Zr", "Zr", "Zr", "Ni", "Ni", "Ni", "Ni", "Ni", "Ni", "Ni", "Ni", "Ni", "Ni", "Ni", "Ni", "Ni", "Ni", "Ni", "Ni", "Ni", "Ni", "Zr", "Zr", "Zr", "Zr", "Zr", "Zr", "Ni", "Ni", "Ni", "Ni", "Ni", "Ni", "Ni", "Ni", "Ni", "Ni", "Ni", "Ni", "Ni", "Ni", "Ni", "Ni", "Ni", "Ni", "Zr", "Zr", "Zr", "Zr", "Zr", "Zr", "Ni", "Ni", "Ni", "Ni", "Ni", "Ni", "Ni", "Ni", "Ni"], "cartesian_positions_angstrom": [[-9.727, 4.453, -16.182], [-9.728, 1.62, -16.175], [-1.1, 4.434, -15.989], [-5.408, 4.429, -16.003], [-1.077, 1.595, -15.964], [-5.428, 1.594, -15.979], [-7.671, 0.416, -15.628], [-11.785, 0.417, -15.616], [-3.264, 0.301, -15.245], [-11.823, 3.032, -15.387], [-7.629, 3.031, -15.398], [-3.252, 2.873, -15.105], [-9.721, 3.102, -14.005], [-5.658, 3.183, -13.916], [-0.835, 3.191, -13.905], [-9.715, 0.483, -13.574], [-6.34, 0.465, -13.485], [-0.133, 0.471, -13.467], [-3.239, 5.049, -12.809], [-11.619, 2.958, -12.408], [-7.821, 2.948, -12.412], [-8.033, 0.526, -12.3], [-11.393, 0.53, -12.291], [-1.594, 0.559, -11.911], [-4.886, 0.552, -11.915], [-1.88, 2.633, -11.951], [-4.62, 2.634, -11.957], [-11.373, 3.215, -10.447], [-8.063, 3.214, -10.45], [-11.336, 5.195, -10.337], [-8.099, 5.194, -10.344], [-1.635, 3.152, -10.092], [-4.847, 3.152, -10.097], [-1.579, 5.107, -9.982], [-4.904, 5.108, -9.985], [-9.718, 2.607, -9.517], [-9.716, 0.615, -9.46], [-12.877, 0.588, -9.312], [-6.56, 0.588, -9.313], [-12.866, 2.564, -9.327], [-6.572, 2.564, -9.328], [-3.242, 0.544, -9.229], [-3.243, 2.511, -9.154], [-9.717, 3.222, -7.629], [-9.717, 5.211, -7.546], [-12.92, 3.215, -7.484], [-6.513, 3.215, -7.485], [-12.908, 5.191, -7.405], [-6.528, 5.191, -7.407], [-3.24, 3.207, -7.352], [-3.241, 5.173, -7.313], [-11.286, 0.623, -6.552], [-8.148, 0.624, -6.551], [-4.899, 0.61, -6.526], [-1.582, 0.61, -6.526], [-11.278, 2.605, -6.556], [-8.155, 2.605, -6.556], [-1.566, 2.589, -6.503], [-4.914, 2.589, -6.502], [-4.863, -0.004, -4.633], [-4.864, 3.248, -4.664], [-1.615, -0.004, -4.633], [-1.614, 3.248, -4.664], [-11.33, 0.003, -4.66], [-11.33, 3.245, -4.703], [-8.103, 0.003, -4.66], [-8.102, 3.244, -4.703], [-6.478, 2.62, -3.74], [-6.478, 0.64, -3.74], [-3.239, 2.62, -3.74], [-3.239, 0.64, -3.74], [0.0, 2.62, -3.74], [0.0, 0.64, -3.74], [-9.716, 2.62, -3.74], [-9.716, 0.64, -3.74], [-3.239, 0.008, -1.87], [-3.239, 3.253, -1.87], [0.0, 0.008, -1.87], [0.0, 3.253, -1.87], [-9.716, 0.008, -1.87], [-9.716, 3.253, -1.87], [-6.478, 0.008, -1.87], [-6.478, 3.253, -1.87], [-4.858, 2.62, -0.935], [-4.858, 0.64, -0.935], [-1.619, 2.62, -0.935], [-1.619, 0.64, -0.935], [-11.336, 2.62, -0.935], [-11.336, 0.64, -0.935], [-8.097, 2.62, -0.935], [-8.097, 0.64, -0.935], [-1.619, 0.008, 0.935], [-1.619, 3.253, 0.935], [-11.336, 0.008, 0.935], [-11.336, 3.253, 0.935], [-8.097, 0.008, 0.935], [-8.097, 3.253, 0.935], [-4.858, 0.008, 0.935], [-4.858, 3.253, 0.935], [-3.239, 2.62, 1.87], [-3.239, 0.64, 1.87], [0.0, 2.62, 1.87], [0.0, 0.64, 1.87], [-9.716, 2.62, 1.87], [-9.716, 0.64, 1.87], [-6.478, 2.62, 1.87], [-6.478, 0.64, 1.87], [0.0, 0.008, 3.74], [0.0, 3.253, 3.74], [-9.716, 0.008, 3.74], [-9.716, 3.253, 3.74], [-6.478, 0.008, 3.74], [-6.478, 3.253, 3.74], [-3.239, 0.008, 3.74], [-3.239, 3.253, 3.74], [-1.628, 2.609, 4.629], [-1.624, 0.631, 4.686], [-11.337, 2.592, 4.587], [-11.34, 0.631, 4.633], [-8.086, 2.61, 4.62], [-8.089, 0.638, 4.673], [-4.858, 2.63, 4.696], [-4.86, 0.633, 4.774], [-11.368, 5.136, 6.43], [-8.018, 5.208, 6.504], [-1.67, 5.193, 6.515], [-8.035, 3.235, 6.517], [-11.345, 3.17, 6.492], [-1.662, 3.219, 6.537], [-4.851, 3.278, 6.625], [-4.875, 0.053, 6.674], [-9.726, 0.552, 7.3], [-9.673, 2.51, 7.235], [-0.036, 2.499, 7.295], [0.002, 0.537, 7.402], [-6.466, 2.65, 7.531], [-3.243, 2.638, 7.52], [-3.194, 0.64, 7.59], [-6.532, 0.679, 7.624], [-10.046, 5.2, 9.124], [-9.655, 3.122, 9.17], [-12.929, 3.099, 9.224], [-12.712, 0.005, 9.296], [-6.513, 3.493, 9.414], [-2.554, 0.474, 9.423], [-7.161, 0.294, 9.493], [-3.129, 2.973, 9.533], [-11.276, 2.426, 10.167], [-4.283, 0.18, 10.575], [-8.114, 2.862, 10.62], [-4.791, 3.427, 10.683], [-1.435, 3.052, 10.818], [-9.136, 0.439, 11.14], [-5.685, 1.213, 11.268], [-0.949, 0.495, 11.225], [-3.173, 0.383, 12.479], [-11.575, 0.158, 12.418], [-7.285, 0.202, 12.785], [-11.824, 2.812, 12.558], [-7.043, 2.821, 12.812], [-3.086, 2.976, 12.822], [-9.45, 4.014, 13.154], [-9.487, 1.683, 13.207], [-0.905, 4.164, 13.269], [-0.915, 1.712, 13.302], [-5.121, 4.104, 13.512], [-5.099, 1.73, 13.561], [-11.633, 1.642, 14.676], [-2.965, 1.688, 14.864], [-7.348, 1.632, 14.913], [-11.633, 4.08, 14.666], [-2.973, 4.196, 14.863], [-7.326, 4.071, 14.902], [-0.821, 2.918, 15.441], [-5.142, 2.905, 15.666], [-9.5, 2.866, 15.398], [-0.795, 0.299, 15.56], [-5.146, 0.288, 15.694], [-9.52, 0.248, 15.534], [-11.61, 2.885, 17.07], [-2.958, 2.909, 17.154], [-7.36, 2.88, 17.197], [-11.618, 0.276, 17.233], [-2.962, 0.295, 17.248], [-7.352, 0.268, 17.271], [-0.801, 1.504, 17.924], [-5.161, 1.509, 17.986], [-9.492, 1.488, 17.95], [-0.799, 4.293, 17.922], [-5.164, 4.279, 17.985], [-9.493, 4.275, 17.954], [-11.608, 4.28, 19.365], [-2.983, 4.289, 19.36], [-7.345, 4.283, 19.412], [-11.609, 1.499, 19.366], [-2.983, 1.516, 19.361], [-7.344, 1.49, 19.412], [-0.796, 0.283, 20.056], [-5.186, 0.281, 20.097], [-9.481, 0.272, 20.076], [-0.795, 2.897, 20.146], [-5.18, 2.895, 20.177], [-9.484, 2.88, 20.258], [-11.572, 0.269, 21.764], [-2.989, 0.29, 21.648], [-7.38, 0.269, 21.791], [-11.61, 2.886, 21.895], [-2.988, 2.903, 21.737], [-7.344, 2.886, 21.903], [-0.814, 4.15, 22.419], [-5.174, 4.152, 22.434], [-9.478, 4.067, 22.679], [-0.807, 1.646, 22.422], [-5.182, 1.644, 22.438], [-9.478, 1.634, 22.668]]}, "structure_relaxed_in_r2scan": {"lattice_angstrom": [[0.0, 5.226, 0.0], [-12.955, 0.0, 0.0], [-6.222, 2.487, 40.05]], "species": ["Ni", "Ni", "Ni", "Ni", "Ni", "Ni", "Ni", "Ni", "Ni", "Zr", "Zr", "Zr", "Ni", "Ni", "Ni", "Zr", "Zr", "Zr", "Zr", "Zn", "Zn", "O", "O", "O", "O", "Zn", "Zn", "O", "O", "Zn", "Zn", "O", "O", "Zn", "Zn", "Zn", "O", "O", "O", "Zn", "Zn", "O", "Zn", "O", "Zn", "O", "O", "Zn", "Zn", "O", "Zn", "O", "O", "O", "O", "Zn", "Zn", "Zn", "Zn", "Zn", "O", "Zn", "O", "Zn", "O", "Zn", "O", "Zn", "O", "Zn", "O", "Zn", "O", "Zn", "O", "Zn", "O", "Zn", "O", "Zn", "O", "Zn", "O", "Zn", "O", "Zn", "O", "Zn", "O", "Zn", "O", "Zn", "O", "Zn", "O", "Zn", "O", "Zn", "O", "Zn", "O", "Zn", "O", "Zn", "O", "Zn", "O", "Zn", "O", "Zn", "O", "Zn", "O", "Zn", "O", "Zn", "O", "Zn", "O", "Zn", "O", "Zn", "O", "Zn", "Zn", "Zn", "O", "O", "O", "O", "Zn", "O", "Zn", "Zn", "O", "Zn", "Zn", "O", "O", "Zn", "O", "O", "Zn", "O", "Zn", "Zn", "O", "Zr", "O", "Zr", "Zr", "Zr", "Ni", "Ni", "Ni", "Zr", "Zr", "Zr", "Ni", "Ni", "Ni", "Ni", "Ni", "Ni", "Ni", "Ni", "Ni", "Ni", "Ni", "Ni", "Ni", "Ni", "Ni", "Ni", "Ni", "Ni", "Zr", "Zr", "Zr", "Zr", "Zr", "Zr", "Ni", "Ni", "Ni", "Ni", "Ni", "Ni", "Ni", "Ni", "Ni", "Ni", "Ni", "Ni", "Ni", "Ni", "Ni", "Ni", "Ni", "Ni", "Zr", "Zr", "Zr", "Zr", "Zr", "Zr", "Ni", "Ni", "Ni", "Ni", "Ni", "Ni", "Ni", "Ni", "Ni"], "cartesian_positions_angstrom": [[-9.726, 4.473, -16.147], [-9.725, 1.614, -16.144], [-1.098, 4.448, -16.004], [-5.41, 4.444, -16.026], [-1.074, 1.579, -15.972], [-5.43, 1.582, -15.994], [-7.65, 0.422, -15.634], [-11.8, 0.421, -15.619], [-3.264, 0.297, -15.289], [-11.826, 3.028, -15.396], [-7.624, 3.028, -15.41], [-3.25, 2.865, -15.134], [-9.72, 3.141, -13.984], [-5.632, 3.191, -13.915], [-0.861, 3.189, -13.903], [-9.716, 0.51, -13.561], [-6.356, 0.453, -13.495], [-0.121, 0.449, -13.476], [-3.241, 5.029, -12.9], [-11.62, 2.951, -12.429], [-7.816, 2.95, -12.435], [-8.029, 0.563, -12.265], [-11.4, 0.563, -12.257], [-1.632, 0.58, -11.92], [-4.853, 0.578, -11.925], [-1.864, 2.641, -11.948], [-4.625, 2.641, -11.958], [-11.379, 3.214, -10.451], [-8.055, 3.214, -10.455], [-11.336, 5.191, -10.343], [-8.097, 5.192, -10.35], [-1.64, 3.158, -10.085], [-4.842, 3.158, -10.093], [-1.585, 5.119, -10.023], [-4.897, 5.119, -10.028], [-9.716, 2.607, -9.541], [-9.715, 0.616, -9.458], [-12.883, 0.588, -9.314], [-6.552, 0.588, -9.316], [-12.869, 2.565, -9.332], [-6.566, 2.565, -9.335], [-3.242, 0.549, -9.229], [-3.243, 2.516, -9.148], [-9.716, 3.223, -7.634], [-9.716, 5.21, -7.557], [-12.92, 3.216, -7.478], [-6.514, 3.216, -7.481], [-12.908, 5.192, -7.42], [-6.526, 5.192, -7.422], [-3.24, 3.21, -7.341], [-3.24, 5.176, -7.329], [-11.286, 0.623, -6.553], [-8.147, 0.623, -6.552], [-4.899, 0.611, -6.526], [-1.582, 0.611, -6.526], [-11.276, 2.605, -6.563], [-8.156, 2.605, -6.563], [-1.565, 2.589, -6.503], [-4.915, 2.589, -6.503], [-4.863, -0.003, -4.64], [-4.864, 3.249, -4.66], [-1.615, -0.003, -4.64], [-1.614, 3.249, -4.66], [-11.329, 0.003, -4.668], [-11.329, 3.245, -4.702], [-8.104, 0.003, -4.668], [-8.103, 3.244, -4.702], [-6.478, 2.62, -3.74], [-6.478, 0.64, -3.74], [-3.239, 2.62, -3.74], [-3.239, 0.64, -3.74], [0.0, 2.62, -3.74], [0.0, 0.64, -3.74], [-9.716, 2.62, -3.74], [-9.716, 0.64, -3.74], [-3.239, 0.008, -1.87], [-3.239, 3.253, -1.87], [0.0, 0.008, -1.87], [0.0, 3.253, -1.87], [-9.716, 0.008, -1.87], [-9.716, 3.253, -1.87], [-6.478, 0.008, -1.87], [-6.478, 3.253, -1.87], [-4.858, 2.62, -0.935], [-4.858, 0.64, -0.935], [-1.619, 2.62, -0.935], [-1.619, 0.64, -0.935], [-11.336, 2.62, -0.935], [-11.336, 0.64, -0.935], [-8.097, 2.62, -0.935], [-8.097, 0.64, -0.935], [-1.619, 0.008, 0.935], [-1.619, 3.253, 0.935], [-11.336, 0.008, 0.935], [-11.336, 3.253, 0.935], [-8.097, 0.008, 0.935], [-8.097, 3.253, 0.935], [-4.858, 0.008, 0.935], [-4.858, 3.253, 0.935], [-3.239, 2.62, 1.87], [-3.239, 0.64, 1.87], [0.0, 2.62, 1.87], [0.0, 0.64, 1.87], [-9.716, 2.62, 1.87], [-9.716, 0.64, 1.87], [-6.478, 2.62, 1.87], [-6.478, 0.64, 1.87], [0.0, 0.008, 3.74], [0.0, 3.253, 3.74], [-9.716, 0.008, 3.74], [-9.716, 3.253, 3.74], [-6.478, 0.008, 3.74], [-6.478, 3.253, 3.74], [-3.239, 0.008, 3.74], [-3.239, 3.253, 3.74], [-1.629, 2.605, 4.637], [-1.624, 0.628, 4.684], [-11.337, 2.594, 4.598], [-11.339, 0.632, 4.624], [-8.085, 2.611, 4.634], [-8.09, 0.637, 4.67], [-4.859, 2.626, 4.706], [-4.86, 0.631, 4.777], [-11.368, 5.138, 6.422], [-8.026, 5.21, 6.509], [-1.67, 5.185, 6.52], [-8.047, 3.235, 6.526], [-11.347, 3.173, 6.495], [-1.663, 3.21, 6.538], [-4.857, 3.268, 6.629], [-4.88, 0.04, 6.688], [-9.738, 0.556, 7.302], [-9.684, 2.517, 7.274], [-0.035, 2.499, 7.317], [0.004, 0.535, 7.394], [-6.476, 2.645, 7.543], [-3.245, 2.614, 7.519], [-3.195, 0.618, 7.602], [-6.542, 0.673, 7.632], [-10.017, 5.206, 9.138], [-9.711, 3.158, 9.183], [-12.922, 3.11, 9.219], [-12.73, -0.0, 9.289], [-6.548, 3.484, 9.399], [-2.558, 0.441, 9.447], [-7.18, 0.275, 9.512], [-3.158, 2.98, 9.507], [-11.3, 2.391, 10.226], [-4.288, 0.162, 10.549], [-8.137, 2.856, 10.667], [-4.799, 3.425, 10.678], [-1.462, 3.031, 10.823], [-9.166, 0.482, 11.164], [-5.701, 1.192, 11.251], [-0.941, 0.491, 11.217], [-3.165, 0.381, 12.468], [-11.567, 0.16, 12.449], [-7.294, 0.224, 12.816], [-11.71, 2.82, 12.599], [-7.077, 2.852, 12.83], [-3.069, 2.979, 12.821], [-9.439, 4.012, 13.21], [-9.471, 1.697, 13.272], [-0.874, 4.148, 13.257], [-0.875, 1.741, 13.29], [-5.123, 4.104, 13.491], [-5.099, 1.754, 13.542], [-11.634, 1.649, 14.725], [-2.965, 1.686, 14.851], [-7.328, 1.651, 14.934], [-11.633, 4.099, 14.716], [-2.971, 4.189, 14.852], [-7.312, 4.088, 14.925], [-0.82, 2.92, 15.448], [-5.148, 2.912, 15.654], [-9.488, 2.873, 15.469], [-0.816, 0.302, 15.551], [-5.133, 0.296, 15.682], [-9.505, 0.257, 15.556], [-11.622, 2.888, 17.086], [-2.966, 2.911, 17.144], [-7.335, 2.887, 17.218], [-11.622, 0.277, 17.217], [-2.963, 0.296, 17.243], [-7.34, 0.273, 17.273], [-0.81, 1.504, 17.922], [-5.153, 1.505, 17.988], [-9.485, 1.489, 17.963], [-0.808, 4.3, 17.919], [-5.157, 4.294, 17.985], [-9.486, 4.279, 17.964], [-11.616, 4.286, 19.356], [-2.985, 4.297, 19.352], [-7.333, 4.29, 19.414], [-11.618, 1.496, 19.358], [-2.984, 1.512, 19.352], [-7.33, 1.489, 19.414], [-0.809, 0.286, 20.053], [-5.174, 0.285, 20.098], [-9.476, 0.272, 20.1], [-0.814, 2.9, 20.129], [-5.162, 2.899, 20.166], [-9.48, 2.882, 20.241], [-11.598, 0.273, 21.75], [-2.989, 0.295, 21.66], [-7.352, 0.272, 21.789], [-11.615, 2.888, 21.85], [-2.988, 2.905, 21.752], [-7.335, 2.887, 21.867], [-0.823, 4.146, 22.399], [-5.162, 4.147, 22.42], [-9.477, 4.086, 22.625], [-0.817, 1.656, 22.403], [-5.169, 1.653, 22.424], [-9.477, 1.637, 22.609]]}}], "notes_on_the_results": {"notes": ["in cell 1 one or more of the contact's atoms have at least four O neighbours, as in their oxide, which the mixed layer's thickness can miss; the barrier is that of this reacted interface", "at electron barriers under 0.37 eV the Fermi level is inside r²SCAN's own conduction band, whose electrons may hold the barrier up", "in 1 of its 2 cells the two crystals have mixed, so the interface isn't abrupt: the barrier there is that of the mixed layer found, and not of the contact's own crystal and face, and the interface energy includes the heat of that reaction, as far as this thin cell and short search let it go", "the search could add or remove atoms at the chemical potentials given, as if from a reservoir, and the interface energy includes what that gained; had the two crystals been their only source, with pure elements left over, the same cells would give 0.65 J/m², or less if those elements reacted in turn"]}, "run_times": ["structure search with the learned potential PET-MAD, 3 runs (146 to 215 atoms): 718 to 1,397 s each on 16 vCPUs (AMD EPYC, Intel Xeon).", "r²SCAN relaxation in our DFT code, 2 runs (215 atoms): 570 to 622 s each on 16 vCPUs (AMD EPYC).", "r²SCAN single point in our DFT code (215 atoms): 734 s on 60 vCPUs (Intel Xeon).", "r²SCAN single point in our DFT code (215 atoms): 307 s on 60 vCPUs (AMD EPYC)."]}